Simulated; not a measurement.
{"formula": "LaPtSiN", "space_group": "P4/nmm", "property": "Bader charges", "method": {"name": "r²SCAN, with Bader's analysis of the density", "program": "our DFT code", "known_error": "In our tests on over 100 crystals, our DFT code's and VASP's mean charges of an element differed by 0.01 e in the median, and by about 0.3 e at most, in perchlorates, where our DFT code's match a calculation with all the electrons."}, "notes": ["A Bader charge is not an oxidation state: in a salt it's usually smaller, and in an alloy it also counts how the atoms share the space.", "Our own script averages the atoms' charges, and gives any maximum of the density on a bond between two like atoms of a non-metal or metalloid to those atoms.", "Electrons between the atoms, as in an electride, count as an atom's unless the density has a maximum there.", "The values leave out spin–orbit coupling."], "values": {"mean_charges_e": {"La": 1.76, "Pt": -1.33, "Si": 1.66, "N": -2.09}, "mean_basin_volumes_Å3": {"La": 20.4, "Pt": 21.4, "Si": 8.5, "N": 16.7}}, "structure": {"origin_choice": 2, "cell": {"a": 3.972, "c": 8.492}, "sites": [["La", "2c", 0.25, 0.25, 0.3452], ["Pt", "2a", 0.75, 0.25, 0], ["Si", "2c", 0.25, 0.25, 0.8353], ["N", "2c", 0.25, 0.25, 0.631]], "relaxed_in": "r²SCAN", "starting_structure": "a calculated one from the Alexandria database"}, "ground_state": {"method": "r²SCAN", "program": "our DFT code", "energy_above_hull_meV_per_atom": 20, "magnetic_order": "none"}, "run_times": {"this_property": ["Our DFT code, r²SCAN single point with Bader charges (8 atoms, 648 k-points): 23 s on 4 vCPUs (AMD EPYC)."]}}